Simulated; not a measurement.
{"formula": "C10H19N2O4P", "space_group": "P2_1", "property": "spin–orbit splittings at the band edges", "method": {"name": "r²SCAN with spin–orbit coupling", "program": "dft", "known_error": "In our tests on 11 semiconductors with no atom heavier than tellurium, r²SCAN's split-off energies were typically 5% under the measured ones (in Carrier and Wei, arXiv:cond-mat/0403409), while its gaps are usually too narrow, and its spin splittings have had only one test against measurement (Sakano et al., arXiv:1205.3005)."}, "notes": ["The bands, and so the gap, were made self-consistent with spin–orbit coupling, with no atom moved.", "Coordinates of k are in the reciprocal axes of the conventional cell.", "The remaining notes are on the crystal's structure and ground state.", "In a crystal of molecules, the gap in r²SCAN+rVV10 was typically 35 to 45% narrower than by G₀W₀ in our tests."], "structure": {"cell": {"a": 10.233, "b": 5.968, "c": 10.627, "beta": 103.05}, "sites": [["C", "2a", 0.0003, 0, 0.3547], ["C", "2a", 0.044, 0.2244, 0.31], ["C", "2a", 0.0526, 0.2119, 0.1673], ["C", "2a", 0.0942, 0.4357, 0.1227], ["C", "2a", 0.1766, 0.2994, 0.3957], ["C", "2a", 0.324, 0.7939, 0.6506], ["C", "2a", 0.3915, 0.5702, 0.6931], ["C", "2a", 0.4636, 0.8615, 0.1218], ["C", "2a", 0.4733, 0.5848, 0.8335], ["C", "2a", 0.4772, 0.4921, 0.6017], ["H", "2a", 0.0124, 0.5138, 0.5463], ["H", "2a", 0.033, 0.8504, 0.6866], ["H", "2a", 0.0474, 0.6726, 0.8918], ["H", "2a", 0.0941, 0.4426, 0.707], ["H", "2a", 0.0756, 0.8708, 0.3528], ["H", "2a", 0.1299, 0.8891, 0.1408], ["H", "2a", 0.1723, 0.298, 0.4973], ["H", "2a", 0.2037, 0.4687, 0.3715], ["H", "2a", 0.2366, 0.1514, 0.9359], ["H", "2a", 0.2563, 0.1853, 0.3843], ["H", "2a", 0.2561, 0.7787, 0.5555], ["H", "2a", 0.2666, 0.8542, 0.7189], ["H", "2a", 0.3144, 0.4437, 0.6951], ["H", "2a", 0.3984, 0.9223, 0.6439], ["H", "2a", 0.4042, 0.6257, 0.8957], ["H", "2a", 0.4367, 0.4071, 0.1439], ["H", "2a", 0.4172, 0.4792, 0.5032], ["H", "2a", 0.4427, 0.1121, 0.3987], ["H", "2a", 0.4776, 0.8281, 0.3711], ["P", "2a", 0.267, 0.1491, 0.0705], ["O", "2a", 0.0385, 0.6125, 0.1337], ["O", "2a", 0.2003, 0.4202, 0.0722], ["O", "2a", 0.3339, 0.8781, 0.0708], ["O", "2a", 0.4761, 0.1843, 0.8676], ["N", "2a", 0.1522, 0.0556, 0.143], ["N", "2a", 0.4153, 0.2406, 0.1466]], "relaxed_in": "r²SCAN+rVV10", "starting_structure": "a measured one from the Crystallography Open Database"}, "values": {"r²SCAN_gap_without_the_coupling_eV": 5.18, "r²SCAN_gap_with_the_coupling_eV": 5.18, "valence_top_at": "near k = (0, 0.46, 0)", "conduction_bottom_at": "Γ", "valence_spin_splitting_meV": 1, "conduction_spin_splitting_meV": 0, "conduction_spin_splitting_coefficient_α_eV_Å": "under 0.05"}, "ground_state": {"method": "r²SCAN+rVV10", "program": "dft", "energy_above_hull_meV_per_atom": 173, "magnetic_order": "none"}, "notes_on_the_results": {"notes": ["Without the coupling, neither edge is a threefold level that lies clear of the other bands, so no split-off energy is given.", "Spins at the valence edge: the band's two branches lie within 1 meV of each other. The edge lies 0.044 Å⁻¹ from the zone-boundary point k = (0, 0.5, 0), where time reversal makes them meet, and 3.5 meV higher than the band there. That is more than the splitting, so the edge has been moved by something else, and no linear coefficient describes it.", "Spins at the conduction edge: the band's two branches lie within 1 meV of each other. Near Γ they have no splitting that is linear in k, or one with a coefficient under 0.05 eV Å.", "The remaining notes are on the crystal's structure and ground state.", "Its volume ends 8% smaller than in the measured structure from which it began. The calculation leaves out thermal and zero-point expansion."]}, "run_times": {"this_property": ["r²SCAN single point, 2 runs (72 atoms): 10 s (18 k-points) and 29 s (72 k-points) on 16 vCPUs.", "r²SCAN single point with band energies, 3 runs (72 atoms, 18 k-points): from 17 s (bands at 8 k-points) to 35 s (bands at 22 k-points) on 16 vCPUs, summing to 71 s.", "r²SCAN+SOC single point with band energies (72 atoms, 18 k-points, with a search for the band edges over many further k-points): 3.1 min on 16 vCPUs (Intel Xeon).", "Together these used 80 vCPU-minutes."]}}